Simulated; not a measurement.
{"formula": "NiMo3S4", "space_group": "P-1", "property": "relaxed structure and formation energy", "method": {"name": "r²SCAN", "program": "dft", "known_error": "On magnetic metals in our tests, it missed measured formation enthalpies by 0.08 eV per atom and volumes by 2% on average. Its competing phases and elements may have used any of our builds. Put on one zero, their energies agreed within 0.13 meV per atom in nine of ten, but about one magnetic run in fifty ended in another state."}, "notes": ["A learned potential took the relaxation's first steps, and DFT finished it. No distortion of lower symmetry was looked for, except any that an order of spins or orbitals brings, so the crystal may be unstable against one.", "The hull is built from a list of measured and predicted phases of these elements, in the same method. Most of those were relaxed by a learned potential and then loosely by DFT, which in a few left the potential's cell as it was.", "In our tests the cohesive energies of 22 transition metals missed by 0.4 eV per atom on average, and a compound carries its elements' errors in proportion.", "The states at the Fermi level are averaged over about 0.1 eV.", "A label such as Mo1 counts that element's sites, in the structure's order.", "The formation energy is relative to ferromagnetic fcc Ni, bcc Mo and orthorhombic S₈.", "Our list of phases has no other structure of this formula, so none was compared.", "The relaxed crystal is itself among the listed phases, one from the Materials Project.", "Without a U, r²SCAN can turn an insulating sulfide or selenide with moments into a metal, as r²SCAN did GaV₄S₈ in our tests, though most such metals had no gap in HSE06 either.", "r²SCAN can give a metal moments that are too large, or that the real one lacks, and can choose the wrong order."], "structure": {"cell": {"a": 6.422, "b": 6.539, "c": 6.501, "alpha": 97.26, "beta": 97.45, "gamma": 92.62}, "sites": [["Ni", "2i", 0.1554, 0.4083, 0.4415], ["Mo", "2i", 0.2239, 0.0441, 0.908], ["Mo", "2i", 0.4076, 0.7203, 0.0354], ["Mo", "2i", 0.4592, 0.0982, 0.2836], ["S", "2i", 0.1413, 0.8812, 0.2168], ["S", "2i", 0.197, 0.6904, 0.6906], ["S", "2i", 0.2709, 0.3756, 0.1252], ["S", "2i", 0.3615, 0.2193, 0.6379]], "relaxed_in": "r²SCAN", "before_relaxation": {"source": "a calculated one from the Alexandria database", "space_group": "P-1", "cell": {"a": 6.381, "b": 6.533, "c": 6.54, "alpha": 97.78, "beta": 97.04, "gamma": 91.35}, "sites": [["Ni", "2i", 0.1594, 0.4055, 0.4415], ["Mo", "2i", 0.2205, 0.0438, 0.9089], ["Mo", "2i", 0.407, 0.7119, 0.0355], ["Mo", "2i", 0.4575, 0.1021, 0.2926], ["S", "2i", 0.1425, 0.8846, 0.2189], ["S", "2i", 0.1991, 0.6891, 0.6908], ["S", "2i", 0.2689, 0.3765, 0.1286], ["S", "2i", 0.3599, 0.2208, 0.6432]]}}, "values": {"formation_energy_eV_per_atom": -0.697, "energy_above_hull_meV_per_atom": 45, "cohesive_energy_eV_per_atom": 4.87, "band_gap_eV": 0.0, "states_at_fermi_level_per_eV_per_atom": 0.35, "unenhanced_sommerfeld_coefficient_mJ_per_K2_per_mol_of_atoms": 0.83, "density_g_per_cm3": 5.88, "volume_Å3_per_atom": 16.75, "magnetic_order": "antiferromagnetic", "kind_of_order_is_decided_in_this_method": true, "net_moment_μB_per_formula_unit": 0.0, "dimensions_of_bonding": 3, "is_polar": false, "nearest_neighbours_Å": {"Ni–S": 2.24, "Mo–S": 2.39}, "neighbours": {"Ni": "4 S at 2.24 to 2.34 Å, 1 Ni at 2.53 Å and 1 Mo at 3.05 Å [NiS₄, with angles of 94 to 128°]", "Mo1 and Mo2": "5 S at 2.41 to 2.55 Å and 5 Mo (4 at 2.64 to 2.76 and 1 at 3.17 to 3.31 Å)", "Mo3": "5 S at 2.39 to 2.53 Å, 5 Mo (4 at 2.66 to 2.76 and 1 at 3.23 Å) and 1 Ni at 3.05 Å", "S1": "4 Mo at 2.39 to 2.49 Å", "S2": "2 Ni at 2.28 and 2.34 Å and 3 Mo (1 at 2.44, 1 at 2.53 and 1 at 2.54 Å)", "S3 and S4": "1 Ni at 2.24 to 2.26 Å and 4 Mo at 2.41 to 2.55 Å"}, "lowest_mixture_of_other_formulas": [{"formula": "MoS2", "space_group": "P6_3/mmc", "share_of_atoms": 0.75, "formation_energy_eV_per_atom": -0.977, "structure_is_from": "the Materials Project"}, {"formula": "MoNi3", "space_group": "Pmmn", "share_of_atoms": 0.167, "formation_energy_eV_per_atom": -0.054, "structure_is_from": "the Materials Project"}, {"formula": "Mo", "share_of_atoms": 0.083}], "energy_above_that_mixture_meV_per_atom": 45}, "notes_on_the_results": {"notes": ["Through its 4 S, Ni shares edges with 1 Ni and 1 Mo, and corners with 12 Mo. Through its 5 S, Mo1 shares edges with 5 Mo, and corners with 4 Ni and 4 Mo (Mo–S–Mo 129 to 134°). Through its 5 S, Mo2 shares edges with 5 Mo, and corners with 5 Ni and 4 Mo (Mo–S–Mo 127 to 131°). Through its 5 S, Mo3 shares edges with 1 Ni and 5 Mo, and corners with 3 Ni and 4 Mo (Mo–S–Mo 127 to 134°)."]}, "run_times": {"relaxation_and_ground_state": ["The learned potential PET-OMat, first guess at the structure, which DFT may not use (16 atoms): 10 s on 4 vCPUs (AMD EPYC).", "r²SCAN single point, 20 runs: from 10 s (16 atoms, 128 k-points, light settings) to 1.8 min (32 atoms, 168 k-points, spin-polarised) on 16 vCPUs, summing to 17 min.", "r²SCAN relaxation, 3 runs: from 38 s (16 atoms, 144 k-points, 7 steps) to 2.6 min (16 atoms, 168 k-points, spin-polarised, 8 steps) on 16 vCPUs (Intel Xeon), summing to 5.5 min.", "r²SCAN single point with band energies (32 atoms, 168 k-points, bands at 234 k-points, spin-polarised): 5.6 min on 16 vCPUs (Intel Xeon).", "Together these used 7.6 vCPU-hours."]}}